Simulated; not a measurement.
{"formula": "CrNiIr6", "space_group": "P4/mmm", "property": "orbital make-up of the electronic states", "method": {"name": "r²SCAN, with Löwdin's projections of the states", "program": "our DFT code", "known_error": "In our tests on 61 crystals, our DFT code and VASP agreed within 0.05 eV on a centre and 1 point on a share nine times in ten, but another choice of orbitals often changes a share by 10 to 60% of itself, and typically moves a centre by 0.1 eV, or by 0.3 for an early metal's d and 0.7 for a metal's p."}, "notes": ["Our DFT code projects the states on free atoms' orbitals, made orthogonal by Löwdin's method, and our own script averages over energy, so counts and shares are approximate.", "A shell's centre is the mean energy of the middle 80% of its filled states, over all its element's atoms, and its marks are the means around their 10% and 90% points. Its count includes its share of the bonds, so a formally empty shell has one too.", "Energies are from the Fermi level, and states are counted down to −12 eV, or −17 for Cr 3d. A shell may have gaps between its marks, so its centre is a mean and needn't be a level. Weight in a distant band can pull a mark far out, and the centre too.", "Densities of states are of both spins, and are converged to about 5%, except beside narrow peaks and in dips. Those at the Fermi level are averaged over about 0.1 eV, so beside a steep edge they take in its tail.", "The rest of the states lies in shells that aren't named, such as most elements' outer s, or in no orbital, as between the atoms. Most metals' empty p shells aren't projected on, so their neighbours' counts and shares take in part of that weight.", "These states are calculated without spin–orbit coupling, which would split Ir 5d.", "The remaining notes are on the crystal's structure and ground state.", "r²SCAN puts the magnetic metals Cr, Fe and Co too low in energy beside many of their compounds, so one that has been made can seem unstable, most of all where that element is among its competing phases.", "r²SCAN can give a metal moments that are too large, or that the real one lacks, and can choose the wrong order."], "structure": {"cell": {"a": 5.368, "c": 3.787}, "sites": [["Cr", "1a", 0, 0, 0], ["Ni", "1c", 0.5, 0.5, 0], ["Ir", "2f", 0, 0.5, 0], ["Ir", "4k", 0.2506, 0.2506, 0.5]], "relaxed_in": "r²SCAN", "starting_structure": "a calculated one from the Alexandria database"}, "values": {"filled_shells": {"Cr 3d": {"electrons_per_atom": 5.0, "centre_eV": -2.53, "lower_mark_eV": -5.8, "upper_mark_eV": -0.7}, "Ni 3d": {"electrons_per_atom": 8.7, "centre_eV": -2.39, "lower_mark_eV": -4.7, "upper_mark_eV": -0.8}, "Ir 5d": {"electrons_per_atom": 7.9, "centre_eV": -3.71, "lower_mark_eV": -6.4, "upper_mark_eV": -0.9}}, "states_at_the_fermi_level_per_eV_per_atom": 0.8, "mean_states_per_eV_per_atom_in_ranges_from_the_fermi_level": {"−1.5 to 0 eV": 1.13, "−0.3 to 0 eV": 0.83, "0 to 0.3 eV": 0.79, "0 to 1.5 eV": 0.85}, "shares_at_the_fermi_level_percent": {"Ir 5d": 71, "Ni 3d": 12, "Cr 3d": 10, "the rest": 7}, "states_at_the_fermi_level_per_eV_per_atom_of_its_element": {"Cr 3d": 0.61, "Ni 3d": 0.76, "Ir 5d": 0.76}}, "ground_state": {"method": "r²SCAN", "program": "our DFT code", "energy_above_hull_meV_per_atom": 40, "magnetic_order": "ferrimagnetic"}, "notes_on_the_results": {"notes": ["Within 1.5 eV of the Fermi level the density of states, per eV and atom and averaged over about 0.1 eV, is highest (1.41) at −1.35 eV. Within 1.5 eV of the Fermi level it is lowest (0.59) at +1.40 eV."]}, "run_times": {"this_property": ["Our DFT code, r²SCAN single point with density of states (8 atoms, 441 k-points, 2,448-point k-mesh for the density of states, spin-polarised): 35 s on 16 vCPUs (AMD EPYC)."]}}